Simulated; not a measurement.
{"formula": "ScInVCl6", "space_group": "P-31c", "property": "relaxed structure and formation energy", "method": {"name": "r²SCAN+U+rVV10 (U = 1 eV on V)", "program": "dft", "known_error": "On oxides and halides with a U in our tests, it missed measured formation enthalpies by 0.03 eV per atom and volumes by 2% on average. Its competing phases and elements may have used any of our builds. Put on one zero, their energies agreed within 0.13 meV per atom in nine of ten, but about one magnetic run in fifty ended in another state."}, "notes": ["A learned potential took the relaxation's first steps, and DFT finished it. No distortion of lower symmetry was looked for, except any that an order of spins or orbitals brings, so the crystal may be unstable against one.", "The hull is built from a list of measured and predicted phases of these elements, in the same method. Most of those were relaxed by a learned potential and then loosely by DFT, which in a few left the potential's cell as it was.", "The energies of the metals with a U, and of O₂, F₂ and Cl₂, each have a shift that is fitted to measured formation enthalpies.", "Our list of phases has no other structure of this formula, so none was compared.", "In our tests on five chlorides and bromides, the gap in r²SCAN with a U was up to 1.5 eV too narrow.", "r²SCAN+U+rVV10 can choose the wrong magnetic order, or give one to a crystal that really has none."], "caution": "Some of these results are doubtful; see the notes after them.", "values": {"formation_energy_eV_per_atom": -1.811, "energy_above_hull_meV_per_atom": 21, "band_gap_eV": 2.13, "gap_is_direct": false, "least_direct_gap_eV": 2.15, "density_g_per_cm3": 2.84, "volume_Å3_per_atom": 27.54, "magnetic_order": "antiferromagnetic", "kind_of_order_is_decided_in_this_method": false, "net_moment_μB_per_formula_unit": 0.0, "dimensions_of_bonding": 3, "is_polar": false, "nearest_neighbours_Å": {"Sc–Cl": 2.49, "V–Cl": 2.49, "In–Cl": 3.12}, "neighbours": {"Sc": "6 Cl at 2.49 Å [ScCl₆ octahedron, angles 84 to 96°]", "In": "6 Cl at 3.12 Å [InCl₆ octahedron, angles 82 to 98°]", "V": "6 Cl at 2.49 Å [VCl₆ octahedron, angles 84 to 96°]", "Cl": "1 V at 2.49 Å, 1 Sc at 2.49 Å (V–Cl–Sc 96°) and 1 In at 3.12 Å"}, "shortest_distances_of_other_pairs_Å": {"Sc–V": 3.71}, "lowest_mixture_of_other_formulas": [{"formula": "ScIn3Cl6", "space_group": "C2/c", "share_of_atoms": 0.37, "formation_energy_eV_per_atom": -1.547, "structure_is_by_analogy": true}, {"formula": "VCl2", "space_group": "P-3m1", "share_of_atoms": 0.333, "formation_energy_eV_per_atom": -1.623, "structure_is_from": "the Materials Project"}, {"formula": "ScCl3", "space_group": "R-3", "share_of_atoms": 0.296, "formation_energy_eV_per_atom": -2.426, "structure_is_from": "the Materials Project"}], "energy_above_that_mixture_meV_per_atom": 21}, "structure": {"cell": {"a": 6.419, "c": 13.891}, "sites": [["Sc", "2c", "1/3", "2/3", 0.25], ["In", "2b", 0, 0, 0], ["V", "2d", "2/3", "1/3", 0.25], ["Cl", "12i", 0.0001, 0.3663, 0.6472]], "relaxed_in": "r²SCAN+U+rVV10 (U = 1 eV on V)", "before_relaxation": {"source": "a calculated one from the Alexandria database", "space_group": "P-31c", "cell": {"a": 6.43, "c": 14.43}, "sites": [["Sc", "2c", "1/3", "2/3", 0.25], ["In", "2b", 0, 0, 0], ["V", "2d", "2/3", "1/3", 0.25], ["Cl", "12i", 0.0039, 0.3674, 0.651]]}}, "notes_on_the_results": {"notes": ["The lowest orders that were compared lie within 1 meV per magnetic atom of each other, so in this method the crystal would order only below about 10 K, if at all, unless other pairs of spins couple more strongly.", "Through its 6 Cl, Sc shares edges with 3 V, and corners with 6 In. Through its 6 Cl, In shares corners with 6 Sc and 6 V. Through its 6 Cl, V shares edges with 3 Sc, and corners with 6 In.", "The formation energy is relative to hcp Sc (ferromagnetic in r²SCAN+rVV10, unlike the real metal; the moments lower that metal by about 40 meV per Sc atom), fcc In, V's fitted energy and Cl₂'s fitted energy.", "The magnetic order is undecided, since the lowest states are too close to rank with confidence.", "The gap depends on the order: in r²SCAN+U+rVV10 and on the same k-points, another state, with a net moment of 3.0 μB per formula unit, has a gap that is 0.15 eV narrower.", "Occupations of the d shells' natural orbitals, out of 1 for each spin, with U = 1 eV on V: V, majority 0.99 × 2, 0.98, 0.16 × 2 and minority 0.13 × 2, 0.04 × 2, 0.03.", "The band gap is indirect, from K to M. The least direct gap lies at a point near k = (0.57, −0.14, 0.11). Here k is in the reciprocal axes of the conventional cell."]}, "run_times": {"relaxation_and_ground_state": ["The learned potential PET-OMat, first guess at the structure, which DFT may not use (18 atoms): 7 s on 4 vCPUs (AMD EPYC).", "r²SCAN+U+rVV10 single point, 3 runs (18 atoms, 32 k-points, spin-polarised): from 18 s to 26 s (light settings) on 4 vCPUs, summing to 64 s.", "r²SCAN+U+rVV10 single point, 4 runs (36 atoms, 16 k-points, spin-polarised, light settings): 9 to 23 s each on 16 vCPUs, summing to 59 s.", "r²SCAN+U+rVV10 relaxation, 3 runs (18 atoms, spin-polarised): from 17 s (32 k-points, 7 steps) to 20 s (108 k-points, 2 steps) on 16 vCPUs (Intel Xeon), summing to 55 s.", "r²SCAN+U+rVV10 single point (18 atoms, 32 k-points, light settings): 34 s on 4 vCPUs (Intel Xeon).", "r²SCAN+U+rVV10 single point with band energies, 2 runs (18 atoms, 108 k-points, spin-polarised): 19 s (bands at 39 k-points) and 71 s (bands at 42 k-points) on 16 vCPUs.", "Together these used 61 vCPU-minutes."]}}